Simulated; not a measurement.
{"formula": "Fe2VO4", "space_group": "C2/m", "property": "band gap and magnetic moments under pressure", "method": {"name": "r²SCAN+U (U = 2.5 eV on Fe and 1 eV on V), from cells of slightly less and more volume with the shape and atoms relaxed, at 0 K", "program": "dft", "known_error": "In our tests of r²SCAN on nine mostly stiff crystals without moments, the gap's dE/d ln V was on average 1.0 eV from the measured one and its dE/dP 7 meV per GPa, though a soft crystal's error per GPa can be many times that, and those tests say nothing of a magnet's slopes."}, "notes": ["The remaining notes are on the crystal's structure and ground state.", "In our tests on oxides, the gap in r²SCAN with a U missed measured ones by 0.5 eV on average, and was about as often too wide as too narrow.", "r²SCAN+U can choose the wrong magnetic order, or give one to a crystal that really has none.", "With a U, an order of the d orbitals can distort a crystal far more than it really does."], "caution": "Some of these results are doubtful; see the notes after them.", "structure": {"cell": {"a": 10.374, "b": 5.963, "c": 5.896, "beta": 124.36}, "sites": [["Fe", "2a", 0, 0, 0], ["Fe", "2c", 0, 0, 0.5], ["Fe", "4i", 0.3829, 0, 0.6314], ["V", "4e", 0.25, 0.25, 0], ["O", "4i", 0.2514, 0, 0.2387], ["O", "4i", 0.252, 0, 0.7732], ["O", "8j", 0.0146, 0.246, 0.7644]], "relaxed_in": "r²SCAN+U (U = 2.5 eV on Fe and 1 eV on V)", "starting_structure": "a calculated one from the Materials Project"}, "values": {"gap_slope_with_pressure_meV_per_GPa": -7.3, "gap_slope_with_log_volume_eV": 1.4, "least_direct_gap_slope_with_log_volume_eV": 0.93, "log_moment_slope_with_log_volume": 0.22, "hydrostatic_bulk_modulus_GPa": 191}, "ground_state": {"method": "r²SCAN+U", "program": "dft", "energy_above_hull_meV_per_atom": 7, "band_gap_eV": 0.76, "magnetic_order": "ferrimagnetic"}, "notes_on_the_results": {"notes": ["With 2% less and more volume (steps of 0.02 in ln V), and the shape and atoms relaxed, in the same magnetic order, the pressure changes by +3.97 and −3.65 GPa, which is a bulk modulus of 191 GPa. Each 1% of volume changes a by 0.34%, b by 0.34% and c by 0.35%, and the angles too.", "The r²SCAN+U gap changes by −28 meV when squeezed and by +28 meV when stretched, so dE/d ln V is 1.40 eV and dE/dP is −7.3 meV per GPa.", "The least direct gap changes by −19 meV when squeezed and by +18 meV when stretched, so its dE/d ln V is 0.93 eV and its dE/dP is −4.9 meV per GPa.", "The integral of the spin density's size, which is 1.43 μB per atom, changes by −0.45% when squeezed and by +0.44% when stretched, so d ln m/d ln V is 0.22. The net moment doesn't change.", "A small strain leads to a lower energy, so the structure may be unstable, and these results are for it with its symmetry kept.", "A slope of under 1 eV in the volume is within the method's error, so even its sign is unsure.", "The remaining notes are on the crystal's structure and ground state.", "The crystal's structure is within 0.1 Å of space group Imma.", "The crystal's relaxation began in space group Imma with 14 atoms in the primitive cell, and didn't keep that symmetry."]}, "run_times": {"this_property": ["r²SCAN+U relaxation in a fixed cell, 9 runs (14 atoms, 245 k-points, spin-polarised): from 23 s (1 step) to 3.7 min (4 steps) on 16 vCPUs (AMD EPYC), summing to 8.4 min.", "r²SCAN+U single point with band energies, 3 runs (14 atoms, 245 k-points, bands at 77 k-points, spin-polarised): 16 to 24 s each on 16 vCPUs (AMD EPYC), summing to 62 s.", "Together these used 2.5 vCPU-hours."]}}